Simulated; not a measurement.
{"material": "Fm-3m YH₂(111) on P6₃/m Nb₃S₄(10-10)", "family": "joints between two conductors", "design": {"substrate": "Nb3S4", "film": "YH2", "fit": 1}, "method": "One abrupt interface between two stoichiometric slabs in vacuum, at 0 K, with the film strained to the substrate. Indices are on the axes of each space group's standard setting. Each crystal was relaxed beforehand in r²SCAN+rVV10 in VASP. The learned potential PET-MAD ranked its faces and endings, and with D3 chose the arrangement, and but for magnetic metals and some other magnets set the film's thinning and inner displacements and each slab's far face, which DFT holds as they are. r²SCAN+rVV10 in our DFT code (PAW, 480 eV, dipole correction) relaxed up to 6 Å on each side of the interface, and the same atoms of each slab alone, for up to three pairs of endings. The values are those of the pair with the highest work of separation less the cost of its two cuts, which is the potential's less what the bare slabs gain in DFT.", "check_against_measurements": {"summary": "The works were compared with published values for 30 pairs. The 6 pairs of solid elements, whose values rest on estimated surface energies, were 0.27 J/m² off (root mean square), but the 24 of a metal on a carbide, nitride or boride, mostly measured as liquid drops and then raised by 28% (the median by which the solid metals' calculated surface energies exceed their liquids' measured surface tensions), were 1.3 J/m² too high on average, and their differences hardly beat predicting none (1.15 against 1.26 J/m²). The work functions of 41 faces, nearly all of elements, were 0.31 eV off, and 0.11 eV too low on average. Works between other compounds, and the distance, are unchecked. About a fifth of the library was added after this comparison: most of its magnets, ordered alloys and semimetals, every crystal of over 24 atoms, and those with Pr, Nd or a noble gas.", "properties": {"work of separation": {"bar": "missed, with an error in a change of 1.18 J/m², against a bar of 0.45 and 1.44 for predicting no change", "least_change_taken_as_resolved": "1.45 J/m²"}, "contact potential": {"bar": "missed, with an error in a change of 0.41 eV, against a bar of 0.30 and 0.82 for predicting no change", "least_change_taken_as_resolved": "0.45 eV"}}}, "warnings": ["Nothing tests how far the two crystals would react in time, or whether this interface could be grown. Other faces, endings or oxygen contents can give very different values."], "substrate": {"formula": "Nb3S4", "space_group": "P6_3/m", "lattice_lengths_A": [9.586, 9.586, 3.385], "face": "(10-10)", "cells_in_the_ending": 1, "outer_planes_before_relaxing": "S, S₂ at 0.4 Å, Nb at 0.7 Å, Nb₂ at 1.8 Å", "on_the_relaxed_bare_face": "each element's outermost atom lies at a depth of 0.0 Å for S and 0.8 Å for Nb", "bare_work_function_eV": 5.05}, "film": {"formula": "YH2", "space_group": "Fm-3m", "lattice_lengths_A": [5.192, 5.192, 5.192], "face": "(111)", "cells_in_the_ending": 1, "outer_planes_before_relaxing": "H, Y at 0.7 Å, H at 1.5 Å, H at 3.0 Å", "on_the_relaxed_bare_face": "each element's outermost atom lies at a depth of 0.0 Å for H and 0.9 Å for Y", "note": "The lattice lengths are the unstrained crystal's, and the bare levels the strained film's.", "bare_work_function_eV": 2.91}, "fit": "11 cells of YH₂(111) on 4 of Nb₃S₄(10-10), with [2-31] along [1-210], in 129.8 Å² and 244 atoms; the film is strained by +3.8% and −2.6% in the plane and −0.1% along its normal", "values": {"work_of_separation_J_per_m2": 1.66, "shortest_distance_across_A": 1.99, "contact_potential_eV": -2.13}, "standard_errors": {}, "definitions": {"work_of_separation_J_per_m2": "The energy to part the interface into two relaxed slabs, with the film still strained.", "shortest_distance_across_A": "The shortest distance between an atom of the substrate and one of the film.", "contact_potential_eV": "The film's work function less the substrate's, on the bare faces that join."}, "search": ["the learned potential PET-MAD, with D3's dispersion, relaxed 32 placings of 2 pairs of endings, and has a work of separation of 1.89 J/m² for this one", "Nb₃S₄ ends, before relaxing and in one cell of its face, in S, S₂ at 0.4 Å, Nb at 0.7 Å, Nb₂ at 1.8 Å", "YH₂ ends, before relaxing and in one cell of its face, in H, Y at 0.7 Å, H at 1.5 Å, H at 3.0 Å"], "other_endings": ["in the same DFT with Nb₃S₄ ending in Nb, S at 0.5 Å, S at 1.4 Å, Nb at 1.9 Å, which ranks 0.31 J/m² behind: contact potential −0.73 eV and work of separation 1.38 J/m², with a bare work function of 3.64 eV for Nb₃S₄ and H–Nb nearest across (its joined cell's furthest atom, of H, moved 0.57 Å)"], "bonding": "shortest distance across 1.99 Å (H–Nb, the film's atom first); contacts within 1.17 times their covalent radii and 0.7 Å of both atoms' shortest: H–Nb 2.3 per nm² at 1.99–2.06 Å, Y–S 16.2 per nm² at 2.61–3.19 Å, Y–Nb 0.8 per nm² at 3.17 Å", "structure": {"cell_A": [[0.0, 9.586, 0.0], [-13.539, 0.0, 0.0], [0.0, 0.0, 40.32]], "symbols": "Nb S S Nb S S S Nb Nb Nb Nb S S S Nb S S Nb S S S Nb Nb Nb Nb S S S Nb S S Nb S S S Nb Nb Nb Nb S S S Nb S S Nb S S S Nb Nb Nb Nb S S S Nb S S Nb S S S Nb Nb Nb Nb S S S Nb S S Nb S S S Nb Nb Nb Nb S S S Nb S S Nb S S S Nb Nb Nb Nb S S S Nb S S Nb S S S Nb Nb Nb Nb S S S H Y H H Y H H Y H H Y H H Y H H Y H H Y H H Y H H Y H H Y H H Y H H Y H H Y H H Y H H Y H H Y H H Y H H Y H H Y H H Y H H Y H H Y H H Y H H Y H H Y H H Y H H Y H H Y H H Y H H Y H H Y H H Y H H Y H H Y H H Y H H Y H H Y H H Y H H Y H H Y H H Y H H Y H H Y H H Y H", "substrate_atoms": 112, "positions_from_the_learned_potential_A": [[-9.31, 5.41, 6.63], [-9.3, 3.07, 6.85], [-7.62, 6.63, 7.91], [-7.61, 4.14, 8.33], [-7.61, 1.96, 9.79], [-9.31, 4.81, 10.19], [-9.31, 8.52, 10.3], [-7.61, 6.75, 10.53], [-9.31, 1.28, 11.44], [-7.62, 3.54, 11.7], [-9.31, 7.66, 12.63], [-7.62, 5.89, 12.86], [-7.62, 9.59, 12.96], [-9.31, 2.86, 13.34], [-9.31, 0.68, 14.79], [-9.31, 7.82, 15.25], [-7.62, 1.76, 16.2], [-7.62, 8.91, 16.66], [-7.62, 6.74, 18.21], [-9.32, 0.03, 18.5], [-9.3, 3.77, 18.61], [-7.61, 1.98, 18.86], [-9.31, 6.07, 19.87], [-7.67, 8.42, 20.0], [-9.25, 3.02, 20.94], [-7.56, 1.28, 21.31], [-7.48, 4.88, 21.56], [-9.41, 7.74, 21.72], [-5.92, 5.41, 6.63], [-5.92, 3.07, 6.85], [-4.23, 6.63, 7.91], [-4.22, 4.14, 8.33], [-4.23, 1.96, 9.79], [-5.92, 4.81, 10.19], [-5.92, 8.52, 10.3], [-4.23, 6.75, 10.53], [-5.92, 1.28, 11.44], [-4.23, 3.54, 11.7], [-5.92, 7.66, 12.63], [-4.23, 5.89, 12.86], [-4.23, 9.59, 12.96], [-5.92, 2.86, 13.34], [-5.92, 0.68, 14.79], [-5.92, 7.82, 15.25], [-4.23, 1.76, 16.2], [-4.23, 8.91, 16.66], [-4.27, 6.68, 18.09], [-5.96, 0.04, 18.47], [-5.93, 3.79, 18.56], [-4.23, 1.98, 18.75], [-5.91, 6.12, 19.88], [-4.25, 8.38, 19.87], [-5.79, 2.96, 20.83], [-4.21, 1.13, 21.07], [-4.17, 4.85, 21.44], [-5.92, 7.97, 21.65], [-2.54, 5.41, 6.63], [-2.53, 3.07, 6.85], [-0.85, 6.63, 7.91], [-0.84, 4.14, 8.33], [-0.84, 1.96, 9.79], [-2.54, 4.81, 10.19], [-2.54, 8.52, 10.3], [-0.85, 6.75, 10.53], [-2.54, 1.28, 11.44], [-0.85, 3.54, 11.7], [-2.54, 7.66, 12.63], [-0.85, 5.89, 12.86], [-0.85, 9.59, 12.96], [-2.54, 2.86, 13.34], [-2.54, 0.68, 14.79], [-2.54, 7.82, 15.25], [-0.85, 1.76, 16.2], [-0.85, 8.91, 16.66], [-0.83, 6.65, 18.04], [-2.54, 0.03, 18.44], [-2.52, 3.73, 18.55], [-0.83, 1.95, 18.78], [-2.55, 6.04, 19.73], [-0.83, 8.31, 19.86], [-2.49, 2.86, 20.87], [-0.8, 1.05, 21.1], [-0.85, 4.76, 21.29], [-2.56, 7.74, 21.47], [-12.69, 5.41, 6.63], [-12.69, 3.07, 6.85], [-11.0, 6.63, 7.91], [-10.99, 4.14, 8.33], [-11.0, 1.96, 9.79], [-12.69, 4.81, 10.19], [-12.69, 8.52, 10.3], [-11.0, 6.75, 10.53], [-12.69, 1.28, 11.44], [-11.0, 3.54, 11.7], [-12.69, 7.66, 12.63], [-11.0, 5.89, 12.86], [-11.0, 9.59, 12.96], [-12.69, 2.86, 13.34], [-12.69, 0.68, 14.79], [-12.69, 7.82, 15.25], [-11.0, 1.76, 16.2], [-11.0, 8.91, 16.66], [-10.96, 6.72, 18.14], [-12.67, 0.03, 18.47], [-12.66, 3.71, 18.56], [-10.96, 1.96, 18.85], [-12.68, 6.01, 19.74], [-11.04, 8.36, 19.99], [-12.7, 2.9, 20.88], [-10.94, 1.17, 21.22], [-11.03, 4.81, 21.46], [-12.81, 7.57, 21.58], [-7.25, 5.26, 33.69], [-6.84, 3.21, 32.76], [-8.91, 3.75, 32.1], [-6.85, 3.19, 30.57], [-8.91, 3.74, 29.8], [-7.28, 5.16, 29.06], [-8.92, 3.7, 27.53], [-7.32, 5.1, 26.82], [-6.87, 3.02, 26.01], [-7.44, 4.98, 24.59], [-6.99, 2.98, 23.78], [-9.09, 3.33, 22.97], [-9.71, 7.88, 33.69], [-9.3, 5.82, 32.76], [-11.37, 6.37, 32.1], [-9.31, 5.8, 30.57], [-11.37, 6.35, 29.8], [-9.74, 7.78, 29.06], [-11.36, 6.34, 27.54], [-9.73, 7.74, 26.83], [-9.36, 5.69, 25.98], [-9.68, 7.73, 24.62], [-9.34, 5.66, 23.62], [-11.34, 6.33, 23.82], [-8.48, 1.78, 33.69], [-8.07, 9.31, 32.76], [-10.14, 0.27, 32.1], [-8.08, 9.29, 30.57], [-10.14, 0.25, 29.8], [-8.51, 1.68, 29.06], [-10.14, 0.22, 27.54], [-8.52, 1.63, 26.82], [-8.09, 9.16, 25.97], [-8.57, 1.62, 24.57], [-8.03, 9.1, 23.68], [-10.07, 0.16, 23.71], [-13.4, 7.01, 33.69], [-13.0, 4.95, 32.76], [-1.52, 5.49, 32.1], [-13.0, 4.93, 30.57], [-1.52, 5.48, 29.8], [-13.43, 6.9, 29.06], [-1.52, 5.48, 27.56], [-13.42, 6.9, 26.87], [-13.02, 4.88, 25.98], [-13.37, 6.96, 24.64], [-12.99, 5.0, 23.64], [-1.52, 5.47, 23.83], [-12.17, 0.9, 33.69], [-11.77, 8.43, 32.76], [-0.29, 8.98, 32.1], [-11.77, 8.42, 30.57], [-0.29, 8.97, 29.8], [-12.2, 0.8, 29.06], [-0.3, 8.97, 27.56], [-12.21, 0.8, 26.84], [-11.79, 8.33, 26.05], [-12.24, 0.84, 24.58], [-11.69, 8.4, 23.81], [-0.27, 8.96, 23.68], [-10.94, 4.39, 33.69], [-10.53, 2.33, 32.76], [-12.6, 2.88, 32.1], [-10.54, 2.32, 30.57], [-12.6, 2.87, 29.8], [-10.97, 4.29, 29.06], [-12.6, 2.87, 27.54], [-10.98, 4.26, 26.79], [-10.58, 2.18, 26.06], [-10.97, 4.24, 24.53], [-10.67, 2.17, 23.83], [-12.71, 2.85, 22.95], [-3.56, 6.13, 33.69], [-3.15, 4.08, 32.76], [-5.22, 4.62, 32.1], [-3.15, 4.06, 30.57], [-5.22, 4.61, 29.8], [-3.58, 6.03, 29.06], [-5.24, 4.57, 27.54], [-3.6, 6.02, 26.89], [-3.2, 3.97, 26.09], [-3.58, 6.04, 24.66], [-3.19, 4.04, 23.89], [-5.31, 4.36, 24.27], [-2.33, 0.03, 33.69], [-1.92, 7.56, 32.76], [-3.98, 8.11, 32.1], [-1.92, 7.55, 30.57], [-3.99, 8.1, 29.8], [-2.35, 9.52, 29.06], [-3.99, 8.09, 27.56], [-2.37, 9.54, 26.85], [-1.97, 7.46, 26.17], [-2.42, 0.06, 24.52], [-1.88, 7.52, 23.99], [-4.01, 7.89, 23.78], [-1.1, 3.52, 33.69], [-0.69, 1.46, 32.76], [-2.75, 2.01, 32.1], [-0.69, 1.45, 30.57], [-2.75, 2.0, 29.8], [-1.12, 3.42, 29.06], [-2.76, 2.01, 27.55], [-1.11, 3.42, 26.81], [-0.73, 1.34, 26.07], [-1.1, 3.44, 24.58], [-0.74, 1.42, 23.81], [-2.51, 2.35, 22.82], [-6.02, 8.75, 33.69], [-5.61, 6.69, 32.76], [-7.68, 7.24, 32.1], [-5.61, 6.68, 30.57], [-7.68, 7.23, 29.8], [-6.05, 8.65, 29.06], [-7.67, 7.18, 27.53], [-6.05, 8.6, 26.83], [-5.68, 6.51, 26.02], [-6.02, 8.5, 24.59], [-5.63, 6.39, 23.76], [-7.67, 7.02, 23.77], [-4.79, 2.65, 33.69], [-4.38, 0.59, 32.76], [-6.45, 1.14, 32.1], [-4.38, 0.58, 30.57], [-6.45, 1.12, 29.8], [-4.82, 2.55, 29.06], [-6.45, 1.09, 27.53], [-4.82, 2.5, 26.8], [-4.46, 0.42, 25.99], [-4.69, 2.38, 24.51], [-4.49, 0.35, 23.67], [-6.47, 0.94, 23.91]], "relaxed_positions_A": [[-9.31, 5.41, 6.63], [-9.3, 3.07, 6.85], [-7.62, 6.63, 7.91], [-7.61, 4.14, 8.33], [-7.61, 1.96, 9.79], [-9.31, 4.81, 10.19], [-9.31, 8.52, 10.3], [-7.61, 6.75, 10.53], [-9.31, 1.28, 11.44], [-7.62, 3.54, 11.7], [-9.31, 7.66, 12.63], [-7.62, 5.89, 12.86], [-7.62, 9.59, 12.96], [-9.31, 2.86, 13.34], [-9.31, 0.68, 14.79], [-9.31, 7.82, 15.25], [-7.62, 1.76, 16.2], [-7.62, 8.91, 16.66], [-7.61, 6.75, 18.24], [-9.31, 0.03, 18.52], [-9.3, 3.78, 18.64], [-7.61, 2.01, 18.87], [-9.32, 6.08, 19.88], [-7.67, 8.41, 20.03], [-9.27, 3.01, 20.95], [-7.55, 1.3, 21.35], [-7.46, 4.87, 21.58], [-9.42, 7.72, 21.73], [-5.92, 5.41, 6.63], [-5.92, 3.07, 6.85], [-4.23, 6.63, 7.91], [-4.22, 4.14, 8.33], [-4.23, 1.96, 9.79], [-5.92, 4.81, 10.19], [-5.92, 8.52, 10.3], [-4.23, 6.75, 10.53], [-5.92, 1.28, 11.44], [-4.23, 3.54, 11.7], [-5.92, 7.66, 12.63], [-4.23, 5.89, 12.86], [-4.23, 9.59, 12.96], [-5.92, 2.86, 13.34], [-5.92, 0.68, 14.79], [-5.92, 7.82, 15.25], [-4.23, 1.76, 16.2], [-4.23, 8.91, 16.66], [-4.26, 6.7, 18.13], [-5.97, 0.05, 18.49], [-5.92, 3.8, 18.6], [-4.22, 2.0, 18.76], [-5.9, 6.12, 19.91], [-4.25, 8.39, 19.9], [-5.75, 2.97, 20.88], [-4.19, 1.13, 21.09], [-4.13, 4.88, 21.47], [-5.92, 7.98, 21.68], [-2.54, 5.41, 6.63], [-2.53, 3.07, 6.85], [-0.85, 6.63, 7.91], [-0.84, 4.14, 8.33], [-0.84, 1.96, 9.79], [-2.54, 4.81, 10.19], [-2.54, 8.52, 10.3], [-0.85, 6.75, 10.53], [-2.54, 1.28, 11.44], [-0.85, 3.54, 11.7], [-2.54, 7.66, 12.63], [-0.85, 5.89, 12.86], [-0.85, 9.59, 12.96], [-2.54, 2.86, 13.34], [-2.54, 0.68, 14.79], [-2.54, 7.82, 15.25], [-0.85, 1.76, 16.2], [-0.85, 8.91, 16.66], [-0.83, 6.67, 18.06], [-2.54, 0.02, 18.44], [-2.51, 3.75, 18.55], [-0.83, 1.96, 18.77], [-2.54, 6.06, 19.75], [-0.84, 8.32, 19.88], [-2.5, 2.87, 20.87], [-0.79, 1.09, 21.11], [-0.83, 4.74, 21.3], [-2.57, 7.79, 21.51], [-12.69, 5.41, 6.63], [-12.69, 3.07, 6.85], [-11.0, 6.63, 7.91], [-10.99, 4.14, 8.33], [-11.0, 1.96, 9.79], [-12.69, 4.81, 10.19], [-12.69, 8.52, 10.3], [-11.0, 6.75, 10.53], [-12.69, 1.28, 11.44], [-11.0, 3.54, 11.7], [-12.69, 7.66, 12.63], [-11.0, 5.89, 12.86], [-11.0, 9.59, 12.96], [-12.69, 2.86, 13.34], [-12.69, 0.68, 14.79], [-12.69, 7.82, 15.25], [-11.0, 1.76, 16.2], [-11.0, 8.91, 16.66], [-10.95, 6.72, 18.15], [-12.66, 0.01, 18.47], [-12.67, 3.71, 18.55], [-10.97, 1.97, 18.84], [-12.69, 6.0, 19.72], [-11.04, 8.34, 20.01], [-12.65, 2.9, 20.88], [-10.94, 1.16, 21.25], [-11.02, 4.81, 21.46], [-12.82, 7.54, 21.57], [-7.25, 5.26, 33.69], [-6.84, 3.2, 32.76], [-8.91, 3.75, 32.09], [-6.84, 3.19, 30.57], [-8.91, 3.74, 29.8], [-7.28, 5.16, 29.06], [-8.93, 3.69, 27.55], [-7.32, 5.07, 26.84], [-6.86, 2.99, 26.03], [-7.42, 5.0, 24.6], [-7.01, 2.97, 23.79], [-9.1, 3.32, 22.97], [-9.71, 7.88, 33.69], [-9.3, 5.82, 32.76], [-11.37, 6.36, 32.09], [-9.31, 5.8, 30.57], [-11.37, 6.35, 29.8], [-9.74, 7.77, 29.06], [-11.36, 6.32, 27.52], [-9.72, 7.74, 26.85], [-9.36, 5.68, 25.96], [-9.68, 7.7, 24.62], [-9.34, 5.63, 23.63], [-11.35, 6.3, 23.95], [-8.48, 1.77, 33.69], [-8.07, 9.3, 32.76], [-10.14, 0.26, 32.09], [-8.07, 9.29, 30.57], [-10.14, 0.25, 29.8], [-8.51, 1.67, 29.06], [-10.14, 0.22, 27.54], [-8.52, 1.63, 26.85], [-8.09, 9.13, 25.98], [-8.57, 1.58, 24.57], [-8.03, 9.08, 23.65], [-10.06, 0.14, 23.72], [-13.4, 7.0, 33.69], [-12.99, 4.95, 32.76], [-1.52, 5.49, 32.09], [-13.0, 4.93, 30.57], [-1.52, 5.48, 29.8], [-13.43, 6.9, 29.06], [-1.52, 5.48, 27.55], [-13.43, 6.9, 26.88], [-13.02, 4.88, 25.99], [-13.36, 6.93, 24.65], [-13.0, 4.94, 23.67], [-1.55, 5.43, 23.86], [-12.17, 0.9, 33.69], [-11.76, 8.43, 32.76], [-0.29, 8.98, 32.09], [-11.77, 8.42, 30.57], [-0.29, 8.97, 29.8], [-12.2, 0.8, 29.06], [-0.31, 8.98, 27.56], [-12.22, 0.79, 26.86], [-11.77, 8.31, 26.05], [-12.24, 0.82, 24.57], [-11.68, 8.38, 23.78], [-0.26, 8.95, 23.63], [-10.94, 4.39, 33.69], [-10.53, 2.33, 32.76], [-12.6, 2.88, 32.09], [-10.54, 2.32, 30.57], [-12.6, 2.87, 29.8], [-10.97, 4.29, 29.06], [-12.6, 2.86, 27.56], [-10.98, 4.24, 26.8], [-10.57, 2.16, 26.07], [-10.97, 4.22, 24.53], [-10.66, 2.15, 23.88], [-12.67, 2.82, 22.94], [-3.56, 6.13, 33.69], [-3.15, 4.08, 32.76], [-5.21, 4.62, 32.09], [-3.15, 4.06, 30.57], [-5.21, 4.61, 29.8], [-3.58, 6.03, 29.06], [-5.23, 4.55, 27.54], [-3.6, 6.0, 26.91], [-3.2, 3.95, 26.12], [-3.62, 5.96, 24.66], [-3.27, 3.95, 23.94], [-5.36, 4.34, 24.18], [-2.32, 0.03, 33.69], [-1.92, 7.56, 32.76], [-3.98, 8.11, 32.09], [-1.92, 7.55, 30.57], [-3.98, 8.1, 29.8], [-2.35, 9.52, 29.06], [-3.99, 8.09, 27.54], [-2.36, 9.56, 26.84], [-1.99, 7.45, 26.17], [-2.39, 0.04, 24.5], [-1.84, 7.49, 24.0], [-4.01, 7.88, 23.97], [-1.09, 3.52, 33.69], [-0.69, 1.46, 32.76], [-2.75, 2.01, 32.09], [-0.69, 1.44, 30.57], [-2.75, 1.99, 29.8], [-1.12, 3.42, 29.06], [-2.74, 2.01, 27.58], [-1.09, 3.4, 26.8], [-0.73, 1.33, 26.06], [-1.09, 3.45, 24.57], [-0.74, 1.42, 23.83], [-2.46, 2.39, 22.79], [-6.02, 8.75, 33.69], [-5.61, 6.69, 32.76], [-7.68, 7.24, 32.09], [-5.61, 6.67, 30.57], [-7.68, 7.22, 29.8], [-6.04, 8.65, 29.06], [-7.68, 7.16, 27.52], [-6.05, 8.58, 26.86], [-5.68, 6.5, 26.01], [-6.05, 8.48, 24.59], [-5.65, 6.35, 23.74], [-7.68, 7.0, 23.81], [-4.79, 2.65, 33.69], [-4.38, 0.59, 32.76], [-6.44, 1.14, 32.09], [-4.38, 0.57, 30.57], [-6.45, 1.12, 29.8], [-4.81, 2.55, 29.06], [-6.44, 1.08, 27.52], [-4.79, 2.47, 26.84], [-4.45, 0.38, 25.98], [-4.77, 2.35, 24.53], [-4.49, 0.32, 23.66], [-6.47, 0.92, 23.93]], "largest_force_eV_per_A": 0.048}, "run_times": ["structure search with the learned potential PET-MAD and D3 (244 atoms): 715 s on 16 vCPUs (AMD EPYC).", "r²SCAN+rVV10 relaxation of a slab in our DFT code, 5 runs (112 to 244 atoms): 64 to 363 s each on 16 vCPUs (AMD EPYC).", "r²SCAN+rVV10 single point of a slab in our DFT code, 2 runs (244 atoms): 284 to 395 s each on 60 vCPUs (Intel Xeon).", "r²SCAN+rVV10 single point of a slab in our DFT code, 3 runs (112 to 132 atoms): 80 to 166 s each on 16 vCPUs (AMD EPYC, Intel Xeon)."]}